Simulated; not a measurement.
{"material": "amorphous La₈₄Al₁₆ oxide", "nominal_atomic_percent": {"Al": 6.4, "La": 33.6, "O": 60.0}, "how_its_cells_were_made": "The learned potential PET-MAD-S 1.6 cooled 6 melts of about 100 atoms (starting temperature 3700 to 4200 K) at 80 to 92 K/ps, with its pressure corrected to DFT's, to 45% of their starting temperature, and then to 300 K in a few ps. VASP, in r²SCAN+rVV10 without spin, then relaxed each glass's atoms and volume at 0 K. Springs kept the hot anions from pairing. So fast a quench leaves more disorder than a real glass has, and the composition may really crystallise or unmix.", "cell": "Number 3 of 6. One cell's values scatter about the glass's.", "atoms_in_the_cell": {"Al": 6, "La": 34, "O": 60}, "structure": {"method": "A learned potential's quench, last relaxed in r²SCAN+rVV10 by our DFT code.", "cubic_cell_side_angstrom": 11.687, "positions_angstrom": {"Al": [[7.53, 1.71, 3.38], [0.02, 3.02, 5.89], [3.74, 6.37, 3.65], [2.5, 1.32, 6.67], [10.6, 9.71, 3.43], [2.34, 1.85, 0.85]], "La": [[3.57, 5.21, 11.57], [0.55, 6.75, 5.5], [7.83, 11.58, 8.62], [6.54, 4.57, 9.44], [10.53, 9.76, 10.88], [9.43, 2.92, 8.63], [5.64, 2.37, 6.12], [10.97, 6.08, 8.91], [5.66, 8.68, 10.3], [11.45, 0.92, 2.47], [4.57, 0.72, 2.81], [0.89, 7.13, 1.66], [8.2, 4.78, 6.02], [6.01, 4.32, 2.43], [4.04, 10.41, 7.64], [4.93, 6.97, 6.52], [8.46, 2.06, 0.13], [2.01, 7.97, 9.56], [2.54, 10.53, 0.05], [10.29, 4.48, 3.09], [6.74, 10.13, 5.27], [4.87, 8.57, 2.05], [8.43, 6.33, 0.12], [4.69, 1.45, 9.88], [8.32, 7.94, 8.06], [9.4, 1.06, 5.58], [2.39, 3.67, 4.01], [8.04, 10.53, 1.68], [0.47, 1.0, 9.24], [2.19, 9.85, 4.44], [11.08, 10.01, 7.11], [11.53, 3.95, 11.44], [7.99, 7.28, 3.75], [2.32, 4.26, 7.98]], "O": [[1.44, 6.02, 10.8], [3.29, 2.85, 6.31], [2.87, 7.8, 3.19], [1.13, 0.76, 0.13], [8.99, 0.83, 3.01], [3.27, 5.85, 5.23], [7.22, 7.44, 5.96], [3.29, 10.42, 2.21], [7.82, 3.26, 4.14], [0.64, 10.28, 9.24], [1.44, 6.39, 7.94], [10.46, 2.76, 1.45], [10.51, 10.33, 1.75], [8.96, 4.27, 10.76], [0.07, 8.4, 3.56], [4.71, 2.85, 3.83], [10.08, 3.32, 6.33], [6.05, 10.34, 2.93], [10.22, 0.7, 7.89], [8.61, 10.73, 6.39], [8.31, 11.34, 11.2], [10.7, 5.79, 1.1], [11.31, 10.98, 4.47], [8.08, 5.48, 2.32], [0.97, 4.44, 6.0], [11.56, 2.55, 4.2], [4.09, 7.97, 8.56], [3.81, 7.94, 11.62], [0.19, 3.73, 9.0], [0.79, 5.44, 3.35], [7.83, 2.16, 7.05], [3.9, 1.15, 0.45], [5.52, 0.53, 7.72], [10.62, 7.69, 7.22], [2.78, 1.02, 8.42], [6.5, 9.57, 8.21], [9.71, 6.09, 4.73], [9.94, 7.55, 10.38], [3.64, 5.18, 2.35], [4.19, 3.89, 9.59], [4.24, 10.65, 10.11], [2.08, 3.47, 0.32], [5.5, 6.73, 3.61], [6.64, 1.86, 1.87], [7.01, 2.17, 9.9], [5.95, 4.91, 0.16], [0.92, 8.86, 11.67], [10.38, 1.82, 10.49], [1.45, 9.0, 6.35], [5.98, 4.75, 7.03], [2.19, 1.67, 2.59], [6.97, 6.86, 9.74], [8.88, 9.39, 3.72], [7.09, 8.41, 0.93], [6.68, 0.77, 4.61], [8.85, 5.31, 8.14], [4.6, 9.19, 5.66], [9.42, 9.83, 8.87], [3.13, 0.05, 5.65], [0.8, 1.68, 6.73]]}}, "density": {"method": "The volume that VASP's r²SCAN+rVV10 gave after the learned potential's quench.", "known_error": "It was 4% from the measured density (root mean square) in 45 oxide glasses and dense films.", "g_per_cm3": 6.08}, "thermal_conductivity": {"method": "Calculated by the harmonic theory of Allen and Feldman, in r²SCAN+rVV10 without spin, by our plane-wave PAW DFT code. That relaxed the cell's atoms again at its volume, to 0.003 eV/Å, and found its force constants by perturbation theory, at 500 eV and Γ. They were interpolated to 4×4×4 wavevectors, with the long-ranged forces of the Born charges. A mode's diffusivity sums its couplings to the others by the heat flux, and we gave that sum's delta function a Gaussian's standard deviation of 0.83 meV, which is four spacings of the lower half of the modes. The modes have Bose–Einstein statistics, and the structure is frozen at every temperature. Anharmonicity, the long free paths of sound waves, any electrons' heat and a film's interfaces are left out.", "known_error": "It usually reads low, and it failed its check on films. For about 55 bulk oxide glasses at room temperature, it gave a median 0.8 of the measured value, and 0.65 to 1.1 for eight in ten. About a quarter of those were measured as diffusivities, which we multiplied by our own heat capacities. For 19 oxide and nitride films the median was 0.8 too, but that range was 0.5 to 1.6, and it predicted the changes between one laboratory's films no better than assuming none. In–Zn and In–Ga–Zn oxides read 0.45 to 0.75, and no oxide of Hf or Zr could be checked. Other temperatures are nearly unchecked, and the cold values can be much lower still, as Si₃N₄'s was at 100 K.", "cautions": ["Some of these results are doubtful; see the notes after them."], "at_300_k_w_per_m_k": 0.734, "along_x_y_and_z_at_300_k_w_per_m_k": [0.753, 0.764, 0.686], "by_temperature_w_per_m_k": {"100 K": 0.437, "150 K": 0.569, "200 K": 0.65, "250 K": 0.701, "300 K": 0.734, "400 K": 0.773, "500 K": 0.792, "600 K": 0.804}, "notes_on_the_results": {"cautions": ["In this cell, the Bragg reflections are near or over our limit for a glass, so there may be some crystalline order."]}}, "dielectric_response": {"method": "Perturbation theory in r²SCAN+rVV10 by our DFT code, on a shifted 2×2×2 mesh, with the ions' part from the harmonic modes at Γ. One soft mode can dominate that part in a cell.", "known_error": "These weren't themselves checked against measurements. In 356 oxide cells both constants were a median 2% above those of a method in VASP, whose static constant erred by about 25% against measured oxides. That one was 1.6 to 1.8 times too high for five of nine films with much La or Zr, and only 0.4 to 0.6 of the four highest measured constants, those of Nb₂O₅, SrTa₂O₆, LaLuO₃ and a bismuth borate.", "electronic_dielectric_constant": 4.22, "static_dielectric_constant": 24.2, "mean_born_charges_e": {"Al": 2.55, "La": 4.06, "O": -2.55}}, "run_times": ["r²SCAN+rVV10 relaxation, perturbation theory with a field and Allen–Feldman sums in our DFT code (100 atoms): 722 s on 16 vCPUs (AMD EPYC)."]}